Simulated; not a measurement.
{"material": "amorphous SiO₂/largely crystalline HfO₂ with an oxide layer of Nd, at 3.6×10¹⁴ cations/cm²", "family": "thinner and thicker dipole layers between amorphous silica and largely crystalline hafnia", "design": {"dopant": "Nd", "codopant": null, "share": 50, "cations": 4}, "added_cations_1e14_per_cm2": {"Nd": 3.63}, "method": "Learned potentials made this structure. NEP89 quenched the two films, and PET-MAD relaxed them, and then, with every mass set to 25 u, melted the middle of the stack at 5000 K, held it at 3200 K for 4.5 ps, cooled it to 1400 K in 9 ps and then to 100 K, and relaxed it. r²SCAN in our DFT code at 500 eV (PAW, Γ point, dipole correction) then relaxed it for up to 12 steps, towards 0.12 eV/Å. Atoms tagged 0 stayed where the potentials put them, and those tagged 2 moved as one body. The undoped stacks' and crystalline oxides' values were calculated beforehand in our DFT code, with the same PAW files. A threshold shift is the vacuum step of a blank, which is the same stack with a layer of HfO₂, less this stack's. The learned potential is poor for open 4f shells, so it melted La in place of Nd, and only the DFT relaxation tells the two apart. There Nd is trivalent, with its 4f electrons held in the core, so their levels are left out of the gap. The blank's layer has as many cations as this one. What HSE06 adds to the blank is taken from a blank with eight. No cell was tested for whether bonds still join the silica to the hafnia.", "check_against_measurements": "At this dose the method failed its check. With La, Al and Y, mean shifts from the blank were 0.165 V off, where predicting no shift gives 0.166, though the three came out in the measured order. From the stack with no layer, which wasn't the check's zero, they were 0.05 V off. The measured values were interpolated or scaled from other doses, and the other elements and quantities are unchecked at this one. No measured shift was compared for Nd.", "limits": "There is no silicon channel, gate metal or fixed charge, and the layer was put at the interface by hand. The potentials have no explicit long-range electrostatics. PET-MAD's energies favour large dipoles more than r²SCAN's do, so it probably exaggerates differences between layers. The slab's free faces can set its gap. The melt's height is fixed by an assumed volume for each oxide, which the added thickness mostly repeats.", "note": "This is one small glass. Its step scatters from glass to glass by 0.6 to 1.2 V, depending on the layer, so only the mean of many is a prediction. A state's shares are as our DFT code divides it among the atoms, and another division would give other shares.", "caution": "Some of these results are doubtful; see the notes after them.", "zero_of_the_shifts": "The blank only adds HfO₂ to HfO₂, which should shift nothing, yet its vacuum step lies 0.21 ± 0.05 V from that of the stack with no layer, for an unknown cause. So the zero of these shifts is unsure by about that much, and those from the blank were mostly more negative than the measured ones.", "threshold_shift_of_all_cells_V": {"mean": -0.3, "standard_error": 0.073, "cells": 127, "mean_from_the_stack_with_no_layer": -0.086}, "r2SCAN": {"vacuum_step_hafnia_less_silica_eV": -1.236, "slab_gap_eV": 4.093, "highest_filled_state_shares": {"O": 0.94, "Si": 0.0, "Hf": 0.03, "Nd": 0.03}, "lowest_empty_state_shares": {"O": 0.4, "Si": 0.0, "Hf": 0.6, "Nd": 0.0}, "threshold_shift_V": -0.335, "largest_force_left_eV_per_angstrom": 0.05, "dopants": {"Nd": {"effective_coordination_number": 5.1, "oxygen_bond_angstrom": 2.36, "share_of_its_oxygens_on_Si": 0.32, "share_of_its_oxygens_on_Hf": 0.68}}, "Si_O_Si_bridges": 45, "oxygens_on_one_Si": 6, "O_O_bonds": 0}, "structure_from_the_learned_potentials": {"cell_angstrom": [10.5, 10.5, 28.0], "elements": "O O O O O Si Si O O O O O O O Si O O Si O O O Si Si Si Si O O Si O O O Si O Si O O O O O O O Si O O O Si O Si O O Si Si O O Si O Si O O Si Si O O O Si O Si O O Si O Si Hf Hf Hf Hf Hf O O O O Hf O O Hf O Hf Hf Hf O O O O Hf O Hf O O O O O O O O O O O O O O O Hf Hf O Hf O Hf O O O Hf O Hf O O O O Hf O Hf O Hf Hf Hf O O O O O O O O O Hf Nd O O O O O Nd Nd Nd O", "tags": "1110111100111110000111101000101100000110110110000100000100101100011000012121212121222121221112221112222122112112122122121111221111112122122122111111111111", "positions_angstrom": [[4.444, 5.485, 13.923], [2.285, 7.385, 10.381], [2.41, 4.808, 10.011], [6.349, 4.383, 5.791], [6.931, 8.912, 9.402], [3.217, 4.612, 13.368], [2.958, 6.035, 10.952], [4.579, 6.177, 11.048], [3.03, 7.819, 6.143], [0.044, 4.913, 8.521], [10.402, 0.425, 9.88], [7.797, 2.845, 12.282], [7.846, 9.664, 12.045], [6.963, 4.887, 11.153], [2.587, 10.046, 12.162], [4.617, 9.996, 6.312], [5.6, 1.878, 5.797], [1.66, 4.864, 8.578], [2.139, 3.711, 7.545], [2.346, 5.73, 12.445], [7.08, 7.395, 11.493], [7.597, 3.449, 10.819], [2.474, 8.706, 9.455], [7.954, 4.515, 6.055], [6.184, 6.208, 10.758], [3.749, 8.804, 8.492], [10.024, 2.492, 7.477], [2.183, 3.877, 5.924], [6.538, 2.65, 9.948], [4.959, 3.397, 7.87], [2.809, 8.987, 13.302], [9.159, 3.002, 13.167], [3.728, 3.622, 5.495], [8.817, 10.15, 6.191], [9.662, 0.844, 5.46], [1.021, 2.878, 5.329], [1.15, 9.013, 8.49], [3.443, 0.931, 12.402], [6.344, 6.379, 9.168], [2.187, 6.271, 7.982], [9.754, 4.473, 13.247], [3.217, 2.212, 11.399], [5.723, 0.973, 8.27], [9.356, 8.576, 10.03], [2.783, 9.825, 10.565], [6.803, 7.678, 8.342], [1.872, 5.429, 5.516], [10.202, 9.527, 8.974], [5.679, 7.827, 7.173], [1.658, 2.152, 10.917], [5.149, 3.364, 6.243], [10.038, 2.383, 5.849], [9.385, 9.998, 7.692], [8.171, 4.303, 7.671], [5.798, 0.552, 6.688], [4.034, 2.122, 10.018], [9.48, 3.697, 8.419], [8.848, 3.365, 5.309], [10.042, 1.837, 12.347], [4.233, 8.568, 6.978], [7.858, 8.725, 10.759], [8.998, 3.376, 9.94], [7.244, 10.468, 6.308], [8.555, 5.945, 5.539], [9.135, 7.288, 6.258], [3.658, 3.51, 12.247], [5.283, 2.311, 9.038], [8.223, 7.359, 7.617], [0.26, 7.228, 6.436], [1.817, 6.752, 6.471], [8.934, 8.699, 5.456], [0.451, 1.119, 11.23], [1.014, 1.302, 22.255], [4.972, 4.641, 18.594], [3.608, 3.052, 21.17], [10.382, 4.852, 18.434], [8.856, 6.552, 21.147], [3.993, 4.903, 16.781], [2.492, 4.801, 20.874], [6.585, 0.795, 17.431], [7.737, 4.803, 20.862], [5.009, 8.206, 18.504], [4.979, 3.056, 22.643], [7.421, 10.046, 22.68], [6.273, 1.3, 22.266], [9.06, 9.996, 19.053], [3.609, 6.554, 21.167], [7.426, 8.629, 13.845], [8.854, 10.052, 21.146], [2.165, 3.05, 22.691], [3.991, 1.671, 16.661], [9.48, 8.145, 13.824], [3.878, 6.525, 19.038], [6.274, 4.802, 22.263], [10.223, 3.052, 22.622], [1.018, 4.8, 22.257], [1.655, 7.315, 15.671], [5.551, 9.072, 14.278], [9.116, 5.1, 16.871], [5.018, 1.308, 20.684], [5.019, 8.302, 20.683], [7.422, 6.552, 22.678], [2.164, 6.552, 22.684], [1.333, 4.677, 17.02], [7.738, 8.301, 20.859], [10.266, 1.305, 20.665], [7.194, 6.971, 15.27], [9.381, 3.084, 18.904], [10.266, 8.306, 20.667], [6.236, 3.153, 18.382], [1.135, 6.694, 18.58], [6.275, 8.3, 22.262], [2.504, 6.365, 17.111], [7.422, 3.053, 22.68], [1.017, 8.303, 22.254], [9.068, 6.54, 19.016], [3.607, 10.055, 21.166], [4.978, 10.055, 22.638], [4.124, 7.818, 16.758], [2.163, 10.053, 22.687], [0.04, 8.387, 18.625], [9.393, 8.314, 16.957], [4.952, 1.478, 18.402], [4.256, 10.025, 18.874], [10.224, 6.553, 22.621], [4.978, 6.554, 22.643], [6.242, 5.983, 17.681], [5.544, 5.702, 15.531], [1.398, 2.356, 17.908], [2.347, 2.737, 16.209], [6.879, 8.469, 17.91], [8.031, 6.78, 17.174], [8.855, 3.053, 21.147], [0.082, 1.156, 18.573], [2.49, 1.304, 20.872], [10.266, 4.8, 20.669], [9.496, 0.932, 16.901], [2.493, 8.306, 20.873], [5.016, 4.807, 20.684], [3.765, 3.072, 19.09], [10.222, 10.058, 22.62], [7.737, 1.302, 20.868], [6.498, 4.112, 15.42], [8.033, 10.012, 17.18], [3.729, 9.71, 15.266], [8.008, 9.984, 15.165], [1.683, 1.137, 15.262], [1.166, 9.947, 18.429], [0.975, 10.406, 12.222], [9.021, 2.266, 14.594], [7.923, 2.92, 16.635], [10.231, 0.186, 14.464], [0.285, 6.383, 14.054], [2.302, 4.006, 14.525]]}, "structure_after_r2SCAN": {"cell_angstrom": [10.5, 10.5, 28.0], "elements": "O O O O O Si Si O O O O O O O Si O O Si O O O Si Si Si Si O O Si O O O Si O Si O O O O O O O Si O O O Si O Si O O Si Si O O Si O Si O O Si Si O O O Si O Si O O Si O Si Hf Hf Hf Hf Hf O O O O Hf O O Hf O Hf Hf Hf O O O O Hf O Hf O O O O O O O O O O O O O O O Hf Hf O Hf O Hf O O O Hf O Hf O O O O Hf O Hf O Hf Hf Hf O O O O O O O O O Hf Nd O O O O O Nd Nd Nd O", "tags": "1110111100111110000111101000101100000110110110000100000100101100011000012121212121222121221112221112222122112112122122121111221111112122122122111111111111", "positions_angstrom": [[4.663, 5.264, 13.781], [2.31, 7.351, 10.385], [2.422, 4.793, 9.998], [6.349, 4.383, 5.791], [6.931, 8.911, 9.398], [3.392, 4.441, 13.264], [3.005, 6.001, 10.938], [4.619, 6.162, 11.014], [3.03, 7.819, 6.143], [0.044, 4.913, 8.521], [10.414, 0.419, 9.849], [7.819, 2.82, 12.294], [7.89, 9.645, 12.026], [7.024, 4.89, 11.166], [2.642, 10.004, 12.138], [4.617, 9.996, 6.312], [5.6, 1.878, 5.797], [1.66, 4.864, 8.578], [2.139, 3.711, 7.545], [2.458, 5.621, 12.45], [7.118, 7.381, 11.47], [7.598, 3.425, 10.834], [2.472, 8.681, 9.447], [7.954, 4.515, 6.055], [6.222, 6.185, 10.742], [3.749, 8.804, 8.492], [10.024, 2.492, 7.477], [2.183, 3.877, 5.924], [6.466, 2.678, 10.005], [4.959, 3.397, 7.87], [2.882, 8.884, 13.209], [9.214, 2.917, 13.134], [3.728, 3.622, 5.495], [8.817, 10.15, 6.191], [9.662, 0.844, 5.46], [1.021, 2.878, 5.329], [1.15, 9.013, 8.49], [3.492, 0.89, 12.346], [6.38, 6.364, 9.157], [2.187, 6.271, 7.982], [9.863, 4.366, 13.18], [3.254, 2.136, 11.314], [5.723, 0.973, 8.27], [9.37, 8.554, 10.009], [2.8, 9.801, 10.538], [6.803, 7.678, 8.342], [1.872, 5.429, 5.516], [10.202, 9.527, 8.974], [5.679, 7.827, 7.173], [1.673, 2.141, 10.915], [5.149, 3.364, 6.243], [10.038, 2.383, 5.849], [9.385, 9.998, 7.692], [8.171, 4.303, 7.671], [5.798, 0.552, 6.688], [3.973, 1.999, 9.893], [9.48, 3.697, 8.419], [8.848, 3.365, 5.309], [10.027, 1.743, 12.27], [4.233, 8.568, 6.978], [7.881, 8.725, 10.735], [8.977, 3.34, 9.924], [7.244, 10.468, 6.308], [8.555, 5.945, 5.539], [9.135, 7.288, 6.258], [3.812, 3.459, 12.037], [5.272, 2.302, 9.028], [8.223, 7.359, 7.617], [0.26, 7.228, 6.436], [1.817, 6.752, 6.471], [8.934, 8.699, 5.456], [0.492, 1.079, 11.193], [1.369, 0.86, 22.035], [5.246, 4.226, 18.376], [3.964, 2.61, 20.95], [10.674, 4.43, 18.23], [9.212, 6.11, 20.927], [4.291, 4.487, 16.558], [2.847, 4.359, 20.655], [6.917, 0.424, 17.334], [8.092, 4.361, 20.642], [5.297, 7.76, 18.288], [5.335, 2.614, 22.424], [7.777, 9.604, 22.46], [6.629, 0.858, 22.046], [9.404, 9.559, 18.842], [3.965, 6.112, 20.948], [7.551, 8.393, 13.728], [9.21, 9.61, 20.926], [2.521, 2.608, 22.472], [4.244, 1.148, 16.435], [9.668, 8.066, 13.592], [4.167, 6.085, 18.828], [6.629, 4.36, 22.044], [10.579, 2.61, 22.402], [1.373, 4.357, 22.037], [1.862, 6.871, 15.476], [5.708, 8.774, 14.238], [9.365, 4.654, 16.713], [5.374, 0.866, 20.465], [5.374, 7.86, 20.464], [7.778, 6.11, 22.458], [2.52, 6.11, 22.464], [1.636, 4.206, 16.867], [8.093, 7.859, 20.64], [10.621, 0.863, 20.446], [7.484, 6.629, 15.072], [9.692, 2.646, 18.691], [10.622, 7.864, 20.447], [6.507, 2.752, 18.198], [1.437, 6.265, 18.353], [6.631, 7.857, 22.042], [2.773, 5.922, 16.877], [7.777, 2.611, 22.46], [1.373, 7.861, 22.035], [9.38, 6.134, 18.802], [3.962, 9.613, 20.947], [5.333, 9.613, 22.419], [4.315, 7.456, 16.585], [2.518, 9.61, 22.468], [0.337, 7.95, 18.387], [9.662, 7.891, 16.731], [5.223, 1.04, 18.194], [4.559, 9.592, 18.678], [10.58, 6.111, 22.402], [5.333, 6.112, 22.424], [6.492, 5.63, 17.484], [5.857, 5.311, 15.34], [1.752, 1.892, 17.738], [2.623, 2.316, 16.01], [7.168, 8.067, 17.722], [8.314, 6.367, 16.971], [9.21, 2.611, 20.927], [0.408, 0.716, 18.344], [2.846, 0.862, 20.652], [10.622, 4.358, 20.449], [9.763, 0.566, 16.699], [2.848, 7.864, 20.654], [5.372, 4.365, 20.464], [4.061, 2.645, 18.863], [10.577, 9.616, 22.401], [8.093, 0.859, 20.649], [6.804, 3.735, 15.279], [8.316, 9.612, 17.019], [3.821, 9.354, 15.212], [8.18, 9.724, 15.038], [1.85, 0.779, 15.083], [1.471, 9.494, 18.127], [1.032, 10.364, 12.176], [9.165, 2.112, 14.526], [8.202, 2.518, 16.597], [10.272, 0.054, 14.269], [0.421, 6.289, 13.816], [2.57, 3.67, 14.382]]}, "notes_on_the_results": {"known_limit": "Where our DFT code holds a lanthanide's 4f shell in the core, it uses pslibrary's PAW files with an added f projector. That projector was set by agreement with VASP, so a repeat in VASP isn't wholly independent. "}, "run_times": ["melt and quench of 2 cells with the learned potential PET-MAD, 64 runs (154 atoms): 2,499 to 5,071 s each on 4 vCPUs (AMD EPYC, Intel Xeon).", "r²SCAN relaxation in our DFT code, 127 runs (154 atoms): 107 to 627 s each on 16 vCPUs (AMD EPYC, Intel Xeon).", "HSE06 single point in our DFT code, 4 runs (154 atoms): 523 to 857 s each on 16 vCPUs (AMD EPYC, Intel Xeon)."]}